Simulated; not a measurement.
{"step": "CH3CH2I* → CH2CH2I* + H*", "covered_by": "(EtCp)*, 4 in the cell, or 2.3 a nm²", "abbreviations": {"EtCp": "ethylcyclopentadienyl, C7H9"}, "face": "Mo(110)", "about": "Part of a network of reactions for the thermal atomic layer deposition of Mo on itself. The slab was cut from the crystal at rev-vdW-DF2's lattice (a = 3.149 Å), and is 6.7 Å thick, with its lowest 50% of atoms held. In rev-vdW-DF2's tests of this slab with Cl, CO and an adatom, a finer k-mesh than the energies' moved an energy of adsorption by up to 0.03 eV (1.5%), a wider cell (where the site was the same) by 0.02 eV (0.8%), and more held layers by 0.02 eV (0.9%), where the percentages are of those energies' mean size. ", "method": "Plane-wave PAW DFT in our DFT code. rev-vdW-DF2 made the structures and vibrations, from starts that learned potentials proposed, and r²SCAN+rVV10, optB88-vdW and RPBE are single points on those structures. optB88-vdW is close kin to rev-vdW-DF2, so their agreement shows little. RPBE has no dispersion, so it binds large fragments too weakly, to the slab and to each other. A star marks what is adsorbed. Energies are electronic, with no zero-point energy unless they say so. PET-MAD ran with D3 dispersion. The slab is Mo100, with its lowest 50 atoms held, in a cell of 1.75 nm² by 25 Å, with a dipole correction. Its k-mesh is 2×2 shifted for structures and 3×3 for energies, which are extrapolated from a Gaussian smearing of 0.2 eV. Each energy had a search for lower electronic states. rev-vdW-DF2's also tested for a magnet, and the other methods have spin only where it found one. In a bond or a structure the slab's atoms are marked (s) and the layer's (l), and z is from the slab's highest atom under the layer alone. Atoms count as bonded within 1.22 times the sum of their covalent radii plus 0.1 Å, and hollows of different stacking aren't told apart. Wavenumbers are with the slab held still, so by the reduced mass the stretch of a bond to one of its atoms is too low, by up to about half where that atom is much the lighter. The layer is held still too, so the stretch of a heavy atom's bond to one of its light atoms can be several times too low. The layer's copies are spectators, and whatever the equation names is added to them. Every structure has that same count, which stay whole on the slab but are arranged anew, and its energy is taken against the layer alone, as its own search arranged it, which needn't be the lowest way. What is added can squeeze the spectators into the rest of a small cell, which can cost more than on a wide face at this coverage. Only a metal atom that is added, bare or in a complex, may bond to spectators, and not if one of its ligands is their like. Any other bond to one counts as another species, and so as another step. Whether such a layer would form, or last at a process's temperature, isn't tested here. Each reactant and product is at its lowest found, in a cell of its own with the whole layer.", "the_layer_alone_in_rev-vdW-DF2": {"copies_by_their_bonds": {"C to 1 Mo; C to 2 Mo (×4)": 3, "C to 1 Mo (×2); C to 2 Mo; C to 3 Mo (×2)": 1}}, "search": "The learned potential PET-MAD began 18 scans and 40 guesses with the bonds half made, tried tops in 64 further arrangements of the spectators, and refined the lowest. DFT tried 4 of its lowest paths, and a lower one may exist. Moves between sites, of the spectators too, are taken to be faster than the step.", "known_errors": ["Against 15 barriers of small molecules on Ru, Rh, Ir and NiAl, derived from measurements (three are those of functionals that match molecular beams, one of them RPBE), the mean absolute error was 0.41 eV (46% of the mean size) in rev-vdW-DF2, 0.50 (55%) in r²SCAN+rVV10, 0.35 (39%) in optB88-vdW and 0.16 (18%) in RPBE. On average rev-vdW-DF2 put the 7 from the gas 0.56 eV (77%) too low, the 5 splittings on the surface 0.29 eV (31%) too low and the 3 recombinations 0.28 eV (22%) too high. In rev-vdW-DF2, 29 differences between them of over 0.2 eV (0.87 on average) were 58% off, and 86% had the right sign. So rev-vdW-DF2 missed our pass mark (0.2 eV and 25%, with differences under 50% off and 85% right in sign). RPBE met it. Trends between faces are barely tested. No measured case had a halogen, a precursor or a large ligand, or was on Mo or a silicide.", "That check is of clean faces. Among spectators only two values were checked, water's binding among O on Ru and CO's barrier to burning among O on Rh (with 0.44 of a layer, against the measured 0.5), and the mean absolute error was 0.18 eV (20% of the mean size) in rev-vdW-DF2, 0.33 (37%) in r²SCAN+rVV10, 0.18 (21%) in optB88-vdW and 0.27 (30%) in RPBE. These are too few for a pass.", "A lower arrangement may exist. A fragment that is no step's reactant has seldom had such a start.", "Of 161 random states and tops on covered faces, a search twice as long from another seed found one lower by over 0.1 eV for 29 (18%), by 1.12 eV at most, and only a higher one for 25. It found one for 1 of the 2 that had none.", "In 14 random cases with no spin in the narrower cells, VASP's r²SCAN+rVV10 gave the saddles' heights over their two ends within 0.008 eV of this program's on average (1.0% of their mean size), and 0.04 eV at worst."], "outcome": "On the lowest proposed path DFT couldn't converge this step's saddle, so the barrier is only an estimate, which may be too high or too low. The top is no stationary point: DFT relaxed it with its reacting coordinates held where PET-MAD's path was highest, and with springs on any other bond within the adsorbate that was about to part. ", "in_rev-vdW-DF2": {"apart": {"CH3CH2I*": "I to 2 Mo", "H*": "H to 3 Mo"}, "at_the_top": {"bonds_to_the_slab_Å": {"I8–Mo(s)": [2.78, 3.04, 3.33]}, "own_bonds_Å": {"C1–H2": 1.1, "C1–H3": 1.1, "C1–H4": 1.14, "C1–C5": 1.49, "C5–H6": 1.09, "C5–H7": 1.09, "C5–I8": 2.51}, "bader_charge_e": -0.36, "bader_charges_e": {"C1": -0.0, "H2": 0.01, "H3": -0.0, "H4": -0.03, "C5": -0.14, "H6": 0.01, "H7": 0.01, "I8": -0.22}, "work_function_eV": {"the_layer_alone": 3.34, "with_it": 3.38}, "wavenumbers_cm-1": "40 68 78 84 111 169 192 284 299 584 850 873 982 1037 1151 1297 1379 1408 1425 2463 2945 2993 3015 3095", "to_the_nearest_spectators_Å": ["I8–H(l) 2.83", "C1–H(l) 2.89", "I8–H(l) 2.96"], "structure_Å": "C1 0.00 0.00 3.32; H2 -0.21 1.07 3.50; H3 -0.90 -0.58 3.60; H4 0.08 -0.08 2.19; C5 1.24 -0.48 3.99; H6 1.17 -1.43 4.54; H7 1.82 0.28 4.54; I8 3.05 -1.10 2.37; Mo(s) 3.19 -2.80 -0.15; Mo(s) 2.19 -0.21 -0.12; Mo(s) 4.97 -0.20 -0.20; H(l) 4.06 1.45 3.05; H(l) -2.62 0.81 2.42; H(l) 1.45 -3.60 2.49"}}, "notes": ["CH2CH2I* has no energy on this layer, as no state was found in which both stay whole, with no bond between them that would count as another species.", "Some of the clean face's values are from a cell of another width.", "The clean face's top is no saddle.", "Past the top further bonds part, to give C2H4* + H* + I*, so the path doesn't end at the equation's products.", "Where a top lies below the reactants or the products, the barrier is only the rise to the higher of those.", "In RPBE the reactant lies above the free molecule at this structure, so barriers and rates from that state mean little there."], "doubts": ["The barrier to getting through the layer from the gas has no estimate here, and may be what limits this step."], "run_times": ["a search for a fragment's layers with the learned potential PET-MAD (244 atoms): 8,285 s on 16 vCPUs (AMD EPYC).", "anneals by molecular dynamics, and relaxations with a learned potential, and not DFT (164 atoms): 132 s on one shared H100.", "relaxations with a learned potential, and not DFT (164 atoms): 2 s on one shared H100.", "rev-vdW-DF2 relaxation of a slab in our DFT code, 4 runs (164 atoms): 325 to 925 s each on 16 vCPUs (AMD EPYC).", "a run of our DFT code that needed more memory, 2 runs (164 to 172 atoms): 347 to 417 s each on 16 vCPUs (AMD EPYC).", "rev-vdW-DF2 single point on a slab in our DFT code, with a search for lower electronic states, 2 runs (164 to 172 atoms): 299 to 398 s each on 32 vCPUs (AMD EPYC).", "a search for a fragment's poses with the learned potential PET-MAD (108 atoms): 541 s on 16 vCPUs (AMD EPYC).", "a search for a step's saddles with the learned potential PET-MAD, 2 runs (108 to 172 atoms): 1,198 to 5,306 s each on 16 vCPUs (AMD EPYC, Intel Xeon).", "a search for a fragment's poses among spectators with the learned potential PET-MAD (172 atoms): 1,274 s on 16 vCPUs (Intel Xeon).", "rev-vdW-DF2 search for a saddle and its ends in our DFT code, with the learned potential PET-MAD choosing the steps (172 atoms): 7,085 s on 16 vCPUs (AMD EPYC).", "rev-vdW-DF2 single point on a slab in our DFT code, with a search for lower electronic states, 2 runs (164 atoms): 218 to 1,869 s each on 16 vCPUs (Intel Xeon).", "r²SCAN+rVV10 single point on a slab in our DFT code, with a search for lower electronic states, 2 runs (164 to 172 atoms): 462 to 633 s each on 16 vCPUs (Intel Xeon).", "optB88-vdW single point on a slab in our DFT code, with a search for lower electronic states, 2 runs (164 to 172 atoms): 138 to 157 s each on 16 vCPUs (AMD EPYC).", "RPBE single point on a slab in our DFT code, with a search for lower electronic states, 2 runs (164 to 172 atoms): 248 to 348 s each on 16 vCPUs (Intel Xeon).", "rev-vdW-DF2 force constants of an adsorbate by finite differences in our DFT code, 2 runs (172 atoms): 838 to 1,254 s each on 16 vCPUs (AMD EPYC, Intel Xeon)."]}